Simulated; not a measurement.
{"formula": "K2WCl2F4", "space_group": "C2/m", "property": "magnetic ground state among collinear orders", "method": {"name": "r²SCAN+U (U = 3 eV on W)", "program": "dft", "known_error": "On oxides and halides with a U in our tests, it told rightly whether a magnet has a net moment or is an antiferromagnet in 158 of 184, missed measured ordered moments by 0.3 μB on average, and gave an order to 10 of 11 that really have none. Its competing phases and elements may have used any of our builds. Put on one zero, their energies agreed within 0.13 meV per atom in nine of ten, but about one magnetic run in fifty ended in another state."}, "notes": ["The moments are spins alone, and a site's is that within a sphere whose radius is about 0.4 of its atom's shortest bond. That holds only a third to three quarters of a 4d or 5d ion's spin.", "The values with spin–orbit coupling rest on a further run, with no atom moved and the spins started along c. All the others leave it out.", "The gap in r²SCAN+U may be too narrow, but a U on Mo or W can also open a gap in a crystal that is really a metal.", "The magnetic orders were compared without spin–orbit coupling, which is strong on W, and can change which is lowest."], "caution": "Some of these results are doubtful; see the notes after them.", "structure": {"cell": {"a": 11.896, "b": 5.975, "c": 5.042, "beta": 93.68}, "sites": [["K", "4i", 0.362, 0, 0.3477], ["W", "2a", 0, 0, 0], ["Cl", "4i", 0.1869, 0, 0.8222], ["F", "8j", 0.0493, 0.2371, 0.2472]], "relaxed_in": "r²SCAN+U (U = 3 eV on W)", "starting_structure": "a calculated one from the Alexandria database"}, "values": {"magnetic_order": "antiferromagnetic", "kind_of_order_is_decided_in_this_method": false, "net_moment_μB_per_formula_unit": 0.0, "site_moments_μB": {"W": [0.89, -0.89], "F": [0.03, -0.03]}, "with_spin_orbit": {"sizes_of_spin_moments_μB": {"W": 0.88}}, "without_it_on_the_same_k_points": {"sizes_of_spin_moments_μB": {"W": 0.89}}, "list_of_orders": [{"order": "the ground state's order (spins opposed in none of the W–W pairs at 5.04 Å, none at 5.98 Å and all at 6.66 Å)", "energy_meV_per_magnetic_atom": -0.4}, {"order": "spins opposed in all of the W–W pairs at 5.04 Å, none at 5.98 Å and all at 6.66 Å", "energy_meV_per_magnetic_atom": -0.3}, {"order": "spins opposed in none of the W–W pairs at 5.04 Å, all at 5.98 Å and half at 6.66 Å", "energy_meV_per_magnetic_atom": -0.3}, {"order": "spins opposed in all of the W–W pairs at 5.04 Å, all at 5.98 Å and half at 6.66 Å", "energy_meV_per_magnetic_atom": -0.1}, {"order": "parallel spins", "energy_meV_per_magnetic_atom": 0}]}, "ground_state": {"method": "r²SCAN+U", "program": "dft", "energy_above_hull_meV_per_atom": 0}, "notes_on_the_results": {"notes": ["By their coarse meshes of k-points, the list's energies can be several meV off.", "The lowest orders that were compared lie within 1 meV per magnetic atom of each other, so in this method the crystal would order only below about 10 K, if at all, unless other pairs of spins couple more strongly.", "The lowest calculated mixture of competing phases rests on the fitted energy of W, with which that metal's compounds are usually off by 0.1 eV for each of its atoms, and seldom by over 0.3. Alloys and other metal-rich compounds of W are left out in r²SCAN+U, and one of them might lower the mixture.", "The magnetic order is undecided, since the lowest states are too close to rank with confidence. One of them has a net moment of 2.0 μB per formula unit, and the values are for another. Spins are parallel out to 5.98 Å, and opposed in all of the W–W pairs at 6.66 Å and in none at 7.82 Å. The spins form alternating (100) layers, 5.9 Å apart.", "This is the lowest state found from seven collinear starts. The list's distances and energies, per W, are from rougher runs with fewer k-points, on the structure relaxed from parallel spins. With the full k-points, and relaxed only where that promised a gain, this state lies 0.4 meV per W below parallel spins. Relaxing this order promised next to no gain, so its structure is the one to which the parallel start relaxed. The gap depends on the order: in r²SCAN+U and on the same k-points, another state, with a net moment of 2.0 μB per formula unit, has a gap that is 0.14 eV narrower. The list leaves out further states, from +0.1 up.", "The electrons with a U may settle in several states, and this is the lowest that a search found in this cell."]}}